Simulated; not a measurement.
{"formula": "Bi2Ti2O7", "space_group": "C2/m", "property": "point defect", "of": {"defect": "Pb on Bi's site"}, "method": {"name": "HSE06 supercell at one k-point, with the atoms held where r²SCAN left them after a search in PBEsol, and corrected for its size", "program": "VASP 6.6.1, with our DFT code for the band gap and the permittivities, and pydefect 0.10.1 for the correction", "known_error": "Only two deep acceptors' levels were checked, which were 0.06 and 0.13 eV deeper than measured."}, "notes": ["Charges from +1 to −1 were calculated, in a supercell of 66 atoms whose images lie 9.7 Å apart. There, at one mean-value k-point, away from Γ, VASP relaxed nine defect structures with PBEsol, and then, with r²SCAN, the best at each charge that the defect held. A relaxation stops, often at its first step in the second functional, once it is predicted to gain under 4 meV more in the first or 8 meV in the second, and that gain is counted. One that runs out of steps may have up to 50 meV left. The size correction (after Kumagai and Oba) uses a static permittivity of 14 to 42 by axis.", "Spin–orbit coupling is left out, and could move a level in the 6p shell of Pb by half an eV or more, though hardly one in its 6s shell.", "Only the nearest neighbours are listed, so longer bonds may be left out.", "In such a compound of Bi and Ti, HSE06's gap may be too wide as well as too narrow, and the levels' depths err with it.", "The remaining notes are on the crystal's structure and ground state.", "With spin–orbit coupling a gap in r²SCAN is usually too narrow, so it needn't be nearer the real one than the gap without."], "structure": {"cell": {"a": 7.598, "b": 8.203, "c": 5.18, "beta": 96.2}, "sites": [["Bi", "4g", 0, 0.2845, 0], ["Ti", "4i", 0.2391, 0, 0.4594], ["O", "2c", 0, 0, 0.5], ["O", "4i", 0.3922, 0, 0.7719], ["O", "8j", 0.2254, 0.3279, 0.7408]], "relaxed_in": "r²SCAN", "starting_structure": "a calculated one from the Alexandria database"}, "values": {"host_band_gap_eV": 3.86, "stable_charges": [1, -1], "transition_levels": [{"charges": "+1/-1", "above_valence_band_eV": 1.13, "below_conduction_band_eV": 2.72}]}, "ground_state": {"method": "r²SCAN", "program": "our DFT code", "energy_above_hull_meV_per_atom": 47, "magnetic_order": "none"}, "notes_on_the_results": {"notes": ["VASP then ran HSE06 on four of the defect's structures and on the perfect cell, with the atoms held. Those are the states that were stable in r²SCAN or might become so, and the hybrid hasn't tested any other charge. The valence-band top is the perfect cell's highest level, moved by r²SCAN's step from its k-point to the true top, and the gap of 3.9 eV is HSE06's by our DFT code. These values leave out spin–orbit coupling, which narrows the ground state's gap by 0.32 eV.", "As the Fermi level rises through the gap, the defect's charge goes from +1 to −1. (+1/−1) lies 1.13 eV above the valence-band top and 2.72 eV below the conduction-band bottom. It takes more than one electron at once (negative U), and there the charge 0 lies 0.40 eV higher.", "Counting from the valence-band top, the study from r²SCAN's energies, in the same gap, has (+1/−1) at 1.04 eV.", "At a charge of −1, it has 6 O at 2.41 to 2.62 Å, where Bi had 6 O at 2.23 to 2.53 Å. At a charge of +1, it has 6 O at 2.18 to 2.22 Å, where Bi had 6 O at 2.23 to 2.53 Å.", "The remaining notes are on the crystal's structure and ground state.", "Another structure of this formula, one from the Materials Project in space group Pna2_1, lies 29 meV per atom below the crystal.", "Without spin–orbit coupling, a wide gap in r²SCAN of an oxide of Bi is typically within about 10% of the measured edge of absorption."]}, "run_times": {"this_property": ["Our DFT code, r²SCAN single point (11 atoms, 54 k-points): 7 s on 4 vCPUs (AMD EPYC).", "Our DFT code, HSE06 single point with band energies (11 atoms, 36 k-points, bands at 4 k-points): 45 s on 16 vCPUs (AMD EPYC).", "Our DFT code, r²SCAN single point with band energies (11 atoms, 128 k-points, bands at 4 k-points): 8 s on 4 vCPUs (AMD EPYC).", "Our DFT code, r²SCAN DFPT Γ-point phonons, permittivity and Born charges with their ground state (11 atoms, 54 k-points, further k-points of its own for the field's response): 20 s on 16 vCPUs (AMD EPYC).", "pydefect, finite-size charge corrections, 17 runs: 2 to 3 s each on 4 vCPUs (AMD EPYC), summing to 37 s.", "Its runs, timed or not, include those on the perfect crystal, and the semilocal search for the defect's structures."]}}